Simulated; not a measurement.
{"formula": "VP4O12", "space_group": "C2/m", "property": "relaxed structure and formation energy", "method": {"name": "r²SCAN+U (U = 1 eV on V)", "program": "dft", "known_error": "On oxides and halides with a U in our tests, it missed measured formation enthalpies by 0.03 eV per atom and volumes by 1% on average. Its competing phases and elements may have used any of our builds. Put on one zero, their energies agreed within 0.13 meV per atom in nine of ten, but about one magnetic run in fifty ended in another state."}, "notes": ["A learned potential took the relaxation's first steps, and DFT finished it. No distortion of lower symmetry was looked for, except any that an order of spins or orbitals brings, so the crystal may be unstable against one.", "The hull is built from a list of measured and predicted phases of these elements, in the same method. Most of those were relaxed by a learned potential and then loosely by DFT, which in a few left the potential's cell as it was.", "The energies of the metals with a U, and of O₂, F₂ and Cl₂, each have a shift that is fitted to measured formation enthalpies.", "A label such as P1 counts that element's sites, in the structure's order.", "The formation energy is relative to V's fitted energy, black P (measured enthalpies usually start from red P or else from white P, which lies higher) and O₂'s fitted energy.", "In our tests on six oxides and oxyhalides of Ti or V with one d electron, the gap in r²SCAN with a U was 0.1 to 0.7 eV too narrow in three, but about 0.8 too wide in the three whose measured gaps are only 0.1 to 0.2 eV.", "r²SCAN+U can choose the wrong magnetic order, or give one to a crystal that really has none.", "A U can give moments to a compound with one d electron that really has none, as it does the metal SrVO₃, and VO₂, whose ions really pair."], "caution": "Some of these results are doubtful; see the notes after them.", "values": {"formation_energy_eV_per_atom": -2.326, "energy_above_hull_meV_per_atom": 38, "band_gap_eV": 1.48, "gap_is_direct": true, "least_direct_gap_eV": 1.48, "density_g_per_cm3": 2.27, "volume_Å3_per_atom": 15.79, "magnetic_order": "ferromagnetic", "kind_of_order_is_decided_in_this_method": false, "net_moment_μB_per_formula_unit": 1.0, "dimensions_of_bonding": 3, "is_polar": false, "nearest_neighbours_Å": {"P–O": 1.44, "V–O": 1.83}, "neighbours": {"V": "6 O (2 at 1.83, 2 at 1.96 and 2 at 1.99 Å) [VO₆ octahedron]", "P1 and P2": "4 O at 1.44 to 1.63 Å", "O1, O2 and O4": "2 P at 1.57 to 1.63 Å (129 to 144° apart)", "O3": "1 P at 1.44 Å", "O5, O6 and O7": "1 P at 1.50 to 1.55 Å and 1 V at 1.83 to 1.99 Å (P–O–V 131 to 141°)"}, "lowest_mixture_of_other_formulas": [{"formula": "VP2O7", "space_group": "P-1", "share_of_atoms": 0.588, "formation_energy_eV_per_atom": -2.462, "structure_is_from": "Alexandria"}, {"formula": "P2O5", "space_group": "Pnma", "share_of_atoms": 0.412, "formation_energy_eV_per_atom": -2.224, "structure_is_from": "the Materials Project"}], "energy_above_that_mixture_meV_per_atom": 38}, "structure": {"cell": {"a": 16.829, "b": 12.643, "c": 5.172, "beta": 102.7}, "sites": [["V", "4e", 0.25, 0.25, 0], ["P", "8j", 0.0801, 0.2274, 0.1718], ["P", "8j", 0.195, 0.381, 0.4666], ["O", "4g", 0, 0.2821, 0], ["O", "4i", 0.3266, 0, 0.6128], ["O", "8j", 0.0685, 0.1312, 0.3089], ["O", "8j", 0.1093, 0.3276, 0.368], ["O", "8j", 0.1415, 0.2286, 0.9886], ["O", "8j", 0.2216, 0.374, 0.7619], ["O", "8j", 0.2462, 0.1602, 0.6895]], "relaxed_in": "r²SCAN+U (U = 1 eV on V)", "before_relaxation": {"source": "a calculated one from the Materials Project", "space_group": "C2/m", "cell": {"a": 16.756, "b": 12.476, "c": 5.144, "beta": 101.92}, "sites": [["V", "4e", 0.25, 0.25, 0], ["P", "8j", 0.0794, 0.2201, 0.177], ["P", "8j", 0.1904, 0.3804, 0.4658], ["O", "4g", 0, 0.2731, 0], ["O", "4i", 0.3338, 0, 0.6125], ["O", "8j", 0.0679, 0.1239, 0.3195], ["O", "8j", 0.1062, 0.3233, 0.3679], ["O", "8j", 0.1424, 0.2206, 0.9965], ["O", "8j", 0.2161, 0.374, 0.761], ["O", "8j", 0.2493, 0.1586, 0.6905]]}}, "notes_on_the_results": {"notes": ["Its formula gives only the ratio of its atoms. Judged by their distances, some form P8O24 groups.", "Another state ties with parallel spins, which are shown by convention.", "The lowest orders that were compared lie within 1 meV per magnetic atom of each other, so in this method the crystal would order only below about 10 K, if at all, unless other pairs of spins couple more strongly.", "Through its 6 O, V shares corners with 6 P. Through its 4 O, P1 shares corners with 1 V and 2 P (P–O–P 129 to 132°). Through its 4 O, P2 shares corners with 2 V and 2 P (P–O–P 132 to 144°).", "Another structure of this formula, one from the Materials Project in space group Pbcn, lies 19 meV per atom below the crystal. That structure has a formation energy of −2.345 eV per atom and 13.8 Å³ per atom, and is listed with 68 atoms in its primitive cell. On its own mesh of k-points, that structure's gap is 1.2 eV in r²SCAN+U (a full calculation may find another magnetic order, and a gap that differs by about 1 eV).", "The magnetic order is undecided, since the lowest states are too close to rank with confidence.", "The gap depends on the order: in r²SCAN+U and on the same k-points, another state, with opposed spins and no net moment, has a gap that is 0.18 eV wider.", "Occupations of the d shells' natural orbitals, out of 1 for each spin, with U = 1 eV on V: V, majority 0.99, 0.33, 0.27, 0.25, 0.20 and minority 0.29, 0.25, 0.19, 0.16, 0.09.", "The electrons with a U may settle in several states, and this is the lowest that a search found in this cell.", "The band gap is direct, at the zone-boundary point k = (0, 0, 0.5). Both edges of the gap belong to the majority spin. Here k is in the reciprocal axes of the conventional cell."]}, "run_times": {"relaxation_and_ground_state": ["The learned potential PET-OMat, first guess at the structure, which DFT may not use (34 atoms): 13 s on 4 vCPUs (AMD EPYC).", "r²SCAN+U single point, 17 runs (spin-polarised): from 9 s (34 atoms, 18 k-points, light settings) to 69 s (68 atoms, 48 k-points) on 16 vCPUs (AMD EPYC), summing to 5.3 min.", "r²SCAN+U single point, 3 runs (34 atoms, 12 k-points, light settings): from 12 s to 20 s (spin-polarised) on 4 vCPUs (AMD EPYC), summing to 50 s.", "r²SCAN+U search for the lowest filling of the orbitals, 2 runs (34 atoms, 9 k-points, spin-polarised, light settings): 31 s to 3.5 min each on 4 vCPUs (AMD EPYC).", "r²SCAN+U relaxation (34 atoms, 24 k-points, spin-polarised, 9 steps): 38 s on 16 vCPUs (AMD EPYC).", "r²SCAN+U single point with band energies, 2 runs (34 atoms, 96 k-points, spin-polarised): 34 s (bands at 34 k-points) and 36 s (bands at 11 k-points) on 16 vCPUs (AMD EPYC).", "Together these used 2.2 vCPU-hours."]}}